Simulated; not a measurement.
{"formula": "C14H14MnN10", "space_group": "P2_1/c", "property": "magnetic ordering temperature, exchange couplings and magnons", "method": {"name": "r²SCAN linear response, with a classical Monte Carlo", "program": "The DFT code and UppASD 6.0.2", "known_error": "On insulators it came within a fifth of the measured ordering temperature for 10 of 16 in our first test, but within a quarter for only 3 of 11 in a second, where it gave 0.5 to 5 times the measured one."}, "notes": ["These values belong to the calculated collinear order, which may well not be the real one, and another order would have others.", "The spins are turned slightly, with all the electrons free to relax, and the energy is mapped on E = −Σ J e·e over pairs of unit vectors, so a positive J favours parallel spins.", "The magnons are from linear spin-wave theory without anisotropy.", "The response is on a k-mesh of 40 points, with 792 empty bands and a smearing of 0.05 eV.", "The Curie–Weiss temperature is much rougher than an ordering temperature, and can have the wrong sign where couplings compete.", "A coupling's neighbours are the number of such pairs that an atom of its first site has, on average.", "With the same couplings, quantum spins S would have mean-field and Curie–Weiss temperatures (S + 1)/S times as large as these classical ones.", "For Cr, Mn, Fe and Ni, r²SCAN's couplings are about 1.1 to 1.7 times too strong (judging by Alaei et al., arXiv:2504.15764). Classical spins order too low, which partly hides that in the temperature.", "The remaining notes are on the crystal's structure and ground state.", "r²SCAN makes azides too stable beside N₂. So an azide can seem stable though the real one would release energy by giving off N₂.", "Without a U, the gap in r²SCAN+rVV10 of a compound with moments on an open d shell can be several times too narrow.", "r²SCAN+rVV10 can choose the wrong magnetic order, or give one to a crystal that really has none."], "caution": "Some of these results are doubtful; see the notes after them.", "structure": {"cell": {"a": 12.045, "b": 8.466, "c": 7.835, "beta": 101.79}, "sites": [["Mn", "2a", 0, 0, 0], ["C", "4e", 0.1325, 0.1781, 0.5375], ["C", "4e", 0.2095, 0.0654, 0.6166], ["C", "4e", 0.2443, 0.1198, 0.1709], ["C", "4e", 0.3079, 0.1135, 0.7317], ["C", "4e", 0.3254, 0.2235, 0.2552], ["C", "4e", 0.3732, 0.6733, 0.2802], ["C", "4e", 0.388, 0.5026, 0.328], ["N", "4e", 0.0502, 0.5949, 0.758], ["N", "4e", 0.0806, 0.7126, 0.8313], ["N", "4e", 0.1115, 0.6722, 0.4112], ["N", "4e", 0.1475, 0.167, 0.0656], ["N", "4e", 0.4645, 0.055, 0.9534], ["H", "4e", 0.0555, 0.1421, 0.4486], ["H", "4e", 0.1905, 0.5583, 0.0916], ["H", "4e", 0.2548, -0.0069, 0.1875], ["H", "4e", 0.2943, 0.7158, 0.3134], ["H", "4e", 0.3649, 0.6901, 0.1399], ["H", "4e", 0.4015, 0.1803, 0.3406], ["H", "4e", 0.4442, 0.7423, 0.3498]], "relaxed_in": "r²SCAN+rVV10", "starting_structure": "a measured one from the Crystallography Open Database"}, "values": {"neel_temperature_K": 68, "mean_field_temperature_K": 164, "curie_weiss_temperature_K": -167, "model_keeps_the_order": true, "magnon_bandwidth_meV": 17, "fastest_magnon_speed_km_per_s": 11, "slowest_magnon_speed_km_per_s": 0.2, "mean_spins_with_what_they_induce_μB": {"Mn": 4.95}, "chief_couplings": [{"pair": "Mn–Mn", "distance_Å": 5.77, "neighbours": 4, "spins": "opposed", "J_meV": -10.7}, {"pair": "Mn–Mn", "distance_Å": 7.84, "neighbours": 2, "spins": "parallel", "J_meV": -0.08}, {"pair": "Mn–Mn", "distance_Å": 8.47, "neighbours": 2, "spins": "parallel", "J_meV": -0.16}]}, "ground_state": {"method": "r²SCAN+rVV10", "program": "dft", "energy_above_hull_meV_per_atom": 280, "magnetic_order": "antiferromagnetic"}, "notes_on_the_results": {"notes": ["In this calculation it is an insulator.", "All of one atom's couplings add up to: Mn +42.4 meV. In such a sum each counts as positive where it favours this order. The model fades them out between 7 and 14 Å, and each sum is of the faded ones, though the chief couplings are given whole. In the model, parallel spins lie 43 meV per spin above this order, with the structure held.", "In the model this order is stable against every small turn, so no spiral, canting or other order lies lower.", "In one direction its order has next to no stiffness, since its layers or chains are hardly coupled or since couplings cancel, and a lone layer or chain of such spins never quite orders. So the Monte Carlo's figure is only an estimate: the temperature at which the order spreads across the finite sample that was simulated, or across one of its layers. Whether and where the real crystal orders would depend on its anisotropy and on quantum fluctuations, which are left out.", "The remaining notes are on the crystal's structure and ground state.", "Its volume ends 8% smaller than in the measured structure from which it began."]}, "run_times": {"this_property": ["r²SCAN single point (78 atoms, 24 k-points, spin-polarised, light settings): 20 s on 16 vCPUs (AMD EPYC).", "r²SCAN single point with exchange couplings (78 atoms, 40 k-points, spin-polarised): 17 min on 32 vCPUs (Intel Xeon).", "UppASD, classical Heisenberg Monte Carlo temperature scan with the model's ground state and spin waves (2 spins and 28 couplings per cell, supercells of some thousands of spins): 48 s on 16 vCPUs (AMD EPYC).", "Together these used 9.1 vCPU-hours."]}}